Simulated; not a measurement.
{"formula": "TiNiZn3", "space_group": "Pm-3m", "property": "orbital make-up of the electronic states", "method": {"name": "r²SCAN, with Löwdin's projections of the states", "program": "our DFT code", "known_error": "In our tests on 61 crystals, our DFT code and VASP agreed within 0.05 eV on a centre and 1 point on a share nine times in ten, but another choice of orbitals often changes a share by 10 to 60% of itself, and typically moves a centre by 0.1 eV, or by 0.3 for an early metal's d and 0.7 for a metal's p."}, "notes": ["Our DFT code projects the states on free atoms' orbitals, made orthogonal by Löwdin's method, and our own script averages over energy, so counts and shares are approximate.", "A shell's centre is the mean energy of the middle 80% of its filled states, over all its element's atoms, and its marks are the means around their 10% and 90% points. Its count includes its share of the bonds, so a formally empty shell has one too.", "In our tests against measurement (in arXiv:1505.05245 and arXiv:2007.11150), r²SCAN put the d states of Zn and Cd 1.6 to 3.2 eV too high.", "Energies are from the Fermi level, and states are counted down to −12 eV, or −17 for Ti 3d and Zn 3d. A shell may have gaps between its marks, so its centre is a mean and needn't be a level. Weight in a distant band can pull a mark far out, and the centre too.", "Densities of states are of both spins, and are converged to about 5%, except beside narrow peaks and in dips. Those at the Fermi level are averaged over about 0.1 eV, so beside a steep edge they take in its tail.", "The rest of the states lies in shells that aren't named, such as most elements' outer s, or in no orbital, as between the atoms. Most metals' empty p shells aren't projected on, so their neighbours' counts and shares take in part of that weight."], "values": {"filled_shells": {"Ti 3d": {"electrons_per_atom": 3.4, "centre_eV": -1.67, "lower_mark_eV": -5.2, "upper_mark_eV": -0.3}, "Ni 3d": {"electrons_per_atom": 9.0, "centre_eV": -1.92, "lower_mark_eV": -3.2, "upper_mark_eV": -1.0}, "Zn 3d": {"electrons_per_atom": 9.9, "centre_eV": -7.38, "lower_mark_eV": -7.8, "upper_mark_eV": -6.9}}, "states_at_the_fermi_level_per_eV_per_atom": 0.39, "mean_states_per_eV_per_atom_in_ranges_from_the_fermi_level": {"−1.5 to 0 eV": 0.71, "−0.3 to 0 eV": 0.35, "0 to 0.3 eV": 0.33, "0 to 1.5 eV": 0.68}, "shares_at_the_fermi_level_percent": {"Ti 3d": 53, "Ni 3d": 23, "Zn 3d": 1, "the rest": 23}, "states_at_the_fermi_level_per_eV_per_atom_of_its_element": {"Ti 3d": 1.02, "Ni 3d": 0.44, "Zn 3d": 0.01}}, "structure": {"cell": {"a": 5.895}, "sites": [["Ti", "3c", 0, 0.5, 0.5], ["Ni", "3d", 0.5, 0, 0], ["Zn", "1b", 0.5, 0.5, 0.5], ["Zn", "8g", 0.2245, 0.2245, 0.2245]], "relaxed_in": "r²SCAN", "starting_structure": "a calculated one from the Alexandria database"}, "ground_state": {"method": "r²SCAN", "program": "our DFT code", "energy_above_hull_meV_per_atom": 19, "magnetic_order": "none"}, "notes_on_the_results": {"notes": ["Within 1.5 eV of the Fermi level the density of states, per eV and atom and averaged over about 0.1 eV, is highest (1.45) at +1.20 eV. It stays above half of that from +1.02 to +1.38 eV. Within 1.5 eV of the Fermi level it is lowest (0.30) at −0.30 eV."]}, "run_times": {"this_property": ["Our DFT code, r²SCAN single point with density of states (15 atoms, 6×6×6 k-mesh, 11×11×11 k-mesh for the density of states): 25 s on 16 vCPUs (Intel Xeon)."]}}